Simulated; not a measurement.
{"step": "Mo(N(CH3)2)4* + O* → Mo(CH3NCH2)(N(CH3)2)3* + OH*", "covered_by": "O*, 8 in the cell, or 4.6 a nm²", "face": "Mo(110)", "about": "Part of a network of reactions for the thermal atomic layer deposition of Mo on itself. The slab was cut from the crystal at rev-vdW-DF2's lattice (a = 3.149 Å), and is 6.7 Å thick, with its lowest 50% of atoms held. In rev-vdW-DF2's tests of this slab with Cl, CO and an adatom, a finer k-mesh than the energies' moved an energy of adsorption by up to 0.03 eV (1.5%), a wider cell (where the site was the same) by 0.02 eV (0.8%), and more held layers by 0.02 eV (0.9%), where the percentages are of those energies' mean size. ", "method": "Plane-wave PAW DFT in our DFT code. rev-vdW-DF2 made the structures and vibrations, from starts that learned potentials proposed, and r²SCAN+rVV10, optB88-vdW and RPBE are single points on those structures. optB88-vdW is close kin to rev-vdW-DF2, so their agreement shows little. RPBE has no dispersion, so it binds large fragments too weakly, to the slab and to each other. A star marks what is adsorbed. Energies are electronic, with no zero-point energy unless they say so. PET-MAD ran with D3 dispersion. The slab is Mo100, with its lowest 50 atoms held, in a cell of 1.75 nm² by 25 Å, with a dipole correction. Its k-mesh is 2×2 shifted for structures and 3×3 for energies, which are extrapolated from a Gaussian smearing of 0.2 eV. Each energy had a search for lower electronic states. rev-vdW-DF2's also tested for a magnet, and the other methods have spin only where it found one. In a bond or a structure the slab's atoms are marked (s) and the layer's (l), and z is from the slab's highest atom under the layer alone. Atoms count as bonded within 1.22 times the sum of their covalent radii plus 0.1 Å, and hollows of different stacking aren't told apart. Wavenumbers are with the slab held still, so by the reduced mass the stretch of a bond to one of its atoms is too low, by up to about half where that atom is much the lighter. The layer is held still too, so the stretch of a heavy atom's bond to one of its light atoms can be several times too low. The layer's copies are spectators, and whatever the equation names is added to them. Every structure has that same count, which stay whole on the slab but are arranged anew, and its energy is taken against the layer alone, as its own search arranged it, which needn't be the lowest way. What is added can squeeze the spectators into the rest of a small cell, which can cost more than on a wide face at this coverage. Only a metal atom that is added, bare or in a complex, may bond to spectators, and not if one of its ligands is their like. Any other bond to one counts as another species, and so as another step. Whether such a layer would form, or last at a process's temperature, isn't tested here. Each reactant and product is at its lowest found, in a cell of its own with the whole layer. But Mo(N(CH3)2)4* was sought by landing the free molecule, so a lower form may lie behind a barrier. A path may pass through such a form, and the values still count from the given one.", "the_layer_alone_in_rev-vdW-DF2": {"copies_by_their_bonds": {"O to 3 Mo": 8}}, "search": "The learned potential PET-MAD began 18 scans and 40 guesses with the bonds half made, tried tops in 64 further arrangements of the spectators, and refined the lowest. DFT tried 3 of its lowest paths, and a lower one may exist. Moves between sites, of the spectators too, are taken to be faster than the step.", "known_errors": ["Against 15 barriers of small molecules on Ru, Rh, Ir and NiAl, derived from measurements (three are those of functionals that match molecular beams, one of them RPBE), the mean absolute error was 0.41 eV (46% of the mean size) in rev-vdW-DF2, 0.50 (55%) in r²SCAN+rVV10, 0.35 (39%) in optB88-vdW and 0.16 (18%) in RPBE. On average rev-vdW-DF2 put the 7 from the gas 0.56 eV (77%) too low, the 5 splittings on the surface 0.29 eV (31%) too low and the 3 recombinations 0.28 eV (22%) too high. In rev-vdW-DF2, 29 differences between them of over 0.2 eV (0.87 on average) were 58% off, and 86% had the right sign. So rev-vdW-DF2 missed our pass mark (0.2 eV and 25%, with differences under 50% off and 85% right in sign). RPBE met it. Trends between faces are barely tested. No measured case had a halogen, a precursor or a large ligand, or was on Mo or a silicide.", "In all 26 whole reactions that were checked against tabulated enthalpies (of metal halides, carbonyls and RuO₄), all four methods put the way from the gaseous precursor to the film too far uphill, by a mean 1.6 to 1.9 eV a molecule (47% to 57% of the mean size). Their spread doesn't show this error, and how it's shared among the steps is unknown.", "That check is of clean faces. Among spectators only two values were checked, water's binding among O on Ru and CO's barrier to burning among O on Rh (with 0.44 of a layer, against the measured 0.5), and the mean absolute error was 0.18 eV (20% of the mean size) in rev-vdW-DF2, 0.33 (37%) in r²SCAN+rVV10, 0.18 (21%) in optB88-vdW and 0.27 (30%) in RPBE. These are too few for a pass.", "A lower arrangement may exist. A fragment that is no step's reactant has seldom had such a start.", "Of 161 random states and tops on covered faces, a search twice as long from another seed found one lower by over 0.1 eV for 29 (18%), by 1.12 eV at most, and only a higher one for 25. It found one for 1 of the 2 that had none.", "In 14 random cases with no spin in the narrower cells, VASP's r²SCAN+rVV10 gave the saddles' heights over their two ends within 0.008 eV of this program's on average (1.0% of their mean size), and 0.04 eV at worst."], "outcome": "The top is a saddle that was converged on DFT's forces, with a negative curvature along its mode. DFT relaxations from its two sides gave the structures before and after it. Those could stop at 0.05 eV/Å, so either may be a shelf and no true minimum.", "top_above_the_reactants_eV": {"covered": {"rev-vdW-DF2": 1.26, "r²SCAN+rVV10": 1.35, "optB88-vdW": 1.32, "RPBE": 1.41, "range": "0.15 eV, 11% of their mean size (0.09 eV without RPBE)"}, "clean": {"rev-vdW-DF2": 1.25, "r²SCAN+rVV10": 1.31, "optB88-vdW": 1.38, "RPBE": 1.34}}, "rise_of_the_top_from_the_clean_face_eV": {"rev-vdW-DF2": 0.6, "r²SCAN+rVV10": 0.58, "optB88-vdW": 0.52, "RPBE": 0.67, "range": "0.15 eV, 25% of their mean size (0.08 eV without RPBE)", "signs": "agree"}, "rates": {"about": "By transition-state theory, at kT/h over the highest in free energy of the top and the two sides, with no tunnelling, diffusion or count of equivalent paths. Where two fragments meet, a constant is per site, and is to be multiplied by both coverages. The adsorbate's atoms vibrate harmonically on a rigid slab, with imaginary modes and those under 50 cm⁻¹ raised to that, which understates the entropy of what is loosely bound. They leave out the layer's own vibrations and the entropy of its arrangements. The products apart have no energy here, so no rise to them is counted.", "°C": [200, 300, 400], "forward": {"rev-vdW-DF2_zero_point_change_to_the_top_eV": -0.12, "rev-vdW-DF2_prefactor_over_the_top_at_300_°C_per_s": "2.9e+12", "log10_rate_constant_per_s": {"rev-vdW-DF2": [0.3, 2.4, 4.0], "r²SCAN+rVV10": [-0.7, 1.6, 3.3], "optB88-vdW": [-0.3, 1.9, 3.5], "RPBE": [-1.2, 1.2, 2.9], "range": [1.5, 1.2, 1.1], "range_without_RPBE": [1.0, 0.8, 0.7]}}}, "in_rev-vdW-DF2": {"apart": {"Mo(N(CH3)2)4*": "Mo to 3 Mo; N to 1 Mo (×3)", "O*": "O to 3 Mo"}, "along_the_path": {"before": {"eV_against_the_top_on_the_structures_mesh": -1.08, "parting_C20–H21_Å": 1.1, "forming_H21–O38_Å": 2.2, "bonded": "Mo to 3 Mo; N to 1 Mo (×3); O to 3 Mo"}, "top": {"eV_against_the_top_on_the_structures_mesh": 0.0, "parting_C20–H21_Å": 1.49, "forming_H21–O38_Å": 1.19, "bonded": "Mo to 3 Mo; N to 1 Mo (×3); C to 1 Mo; H to 1 Mo; O to 3 Mo"}, "after": {"eV_against_the_top_on_the_structures_mesh": -0.68, "parting_C20–H21_Å": 2.92, "forming_H21–O38_Å": 0.98, "bonded": "Mo to 3 Mo; N to 1 Mo (×3); C to 2 Mo; O to 3 Mo"}}, "at_the_top": {"bonds_to_the_slab_Å": {"Mo1–Mo(s)": [2.71, 2.89, 2.94], "N6–Mo(s)": [2.25], "N15–Mo(s)": [2.23], "C20–Mo(s)": [2.46], "H21–Mo(s)": [2.0], "N24–Mo(s)": [2.14], "O38–Mo(s)": [2.12, 2.17, 2.2]}, "own_bonds_Å": {"Mo1–N6": 2.09, "C2–N6": 1.48, "N6–C7": 1.48, "Mo1–N15": 2.09, "C11–N15": 1.48, "N15–C16": 1.48, "Mo1–N24": 2.15, "C20–N24": 1.47, "N24–C25": 1.47, "Mo1–N33": 2.03, "C29–N33": 1.46, "N33–C34": 1.45, "H21–O38": 1.19}, "bader_charge_e": -1.29, "bader_charges_e": {"Mo1": 1.41, "C2": 0.26, "N6": -1.09, "C7": 0.28, "C11": 0.28, "N15": -1.09, "C16": 0.27, "C20": -0.03, "N24": -1.07, "C25": 0.28, "C29": 0.32, "N33": -1.03, "C34": 0.34, "O38": -1.13}, "work_function_eV": {"the_layer_alone": 5.01, "with_it": 3.63}, "wavenumbers_cm-1": "1214i 61 76 83 98 108 129 137 142 161 169 173 192 204 211 219 222 236 240 245 248 263 279 284 292 304 308 315 335 341 347 359 408 418 452 473 487 500 515 522 533 542 606 873 876 879 920 967 978 982 1017 1041 1049 1049 1055 1062 1069 1075 1096 1097 1105 1111 1119 1132 1166 1170 1183 1208 1339 1362 1365 1370 1378 1386 1395 1398 1403 1408 1413 1416 1419 1424 1428 1432 1437 1440 1449 1453 1457 1465 1622 2600 2811 2845 2859 2866 2890 2891 2896 2900 2921 2925 2942 2956 2961 2970 3023 3024 3037 3044 3046 3057 3078 3099", "to_the_nearest_spectators_Å": ["H18–O(l) 2.29", "H12–O(l) 2.38", "H4–O(l) 2.40"], "structure_Å": "Mo1 0.00 0.00 2.39; C2 -0.73 2.88 2.92; H3 -1.73 2.61 2.55; H4 -0.56 3.94 2.67; H5 -0.70 2.80 4.02; N6 0.33 2.06 2.30; C7 1.59 2.48 2.96; H8 1.72 3.57 2.83; H9 2.47 1.99 2.53; H10 1.56 2.26 4.05; C11 -1.99 -2.21 2.94; H12 -3.00 -2.63 2.76; H13 -1.25 -2.93 2.57; H14 -1.84 -2.10 4.03; N15 -1.88 -0.90 2.27; C16 -2.94 -0.05 2.85; H17 -3.93 -0.41 2.50; H18 -2.85 0.99 2.55; H19 -2.95 -0.13 3.95; C20 1.62 -2.71 2.26; H21 2.71 -3.62 1.81; H22 2.07 -3.05 3.22; H23 0.57 -3.03 2.31; N24 1.73 -1.25 2.12; C25 3.03 -0.81 2.65; H26 3.20 -1.14 3.69; H27 3.86 -1.30 2.06; H28 3.15 0.27 2.59; C29 -0.67 0.42 5.29; H30 -1.36 1.08 4.75; H31 -1.28 -0.27 5.90; H32 -0.09 1.05 5.99; N33 0.22 -0.30 4.39; C34 1.03 -1.18 5.21; H35 0.39 -1.80 5.87; H36 1.63 -1.87 4.61; H37 1.71 -0.60 5.87; O38 3.52 -4.32 1.30; Mo(s) -1.49 -0.86 0.07; Mo(s) 1.23 -0.75 0.09; Mo(s) 0.38 1.77 0.07; Mo(s) 2.09 -3.35 -0.07; Mo(s) 2.84 -5.93 0.01; Mo(s) 4.89 -3.45 -0.05; O(l) -3.58 2.63 1.13; O(l) -4.70 -2.46 1.11; O(l) -1.88 5.28 1.18"}}, "notes": ["Some of the clean face's values are from a cell of another width."], "doubts": ["Some of these results are doubtful; see the notes after them."], "notes_on_the_results": {"doubts": ["In rev-vdW-DF2 1 of 4 starts of Mo(N(CH3)2)4* on the clean face didn't stay as they were. The lowest of those became Mo(N(CH3)2)3* + N(CH3)2*, 0.15 eV above the given state, which may be short-lived."]}, "run_times": ["a search for a fragment's layers with the learned potential PET-MAD (137 atoms): 3,365 s on 16 vCPUs (AMD EPYC).", "anneals by molecular dynamics, and relaxations with a learned potential, and not DFT (108 atoms): 168 s on one shared H100.", "relaxations with a learned potential, and not DFT (108 atoms): 2 s on one shared H100.", "rev-vdW-DF2 relaxation of a slab in our DFT code, 4 runs (108 atoms): 84 to 111 s each on 16 vCPUs (AMD EPYC).", "rev-vdW-DF2 single point on a slab in our DFT code, with a search for lower electronic states, 3 runs (108 atoms): 52 to 416 s each on 16 vCPUs (AMD EPYC).", "a search for a fragment's poses with the learned potential PET-MAD (137 atoms): 849 s on 16 vCPUs (AMD EPYC).", "a search for a step's saddles with the learned potential PET-MAD, 2 runs (138 to 146 atoms): 1,160 to 1,789 s each on 16 vCPUs (AMD EPYC).", "a search for a fragment's poses among spectators with the learned potential PET-MAD (145 atoms): 1,673 s on 16 vCPUs (Intel Xeon).", "rev-vdW-DF2 search for a saddle and its ends in our DFT code, with the learned potential PET-MAD choosing the steps (146 atoms): 2,135 s on 16 vCPUs (AMD EPYC).", "r²SCAN+rVV10 single point on a slab in our DFT code, with a search for lower electronic states, 2 runs (108 to 146 atoms): 342 to 346 s each on 16 vCPUs (AMD EPYC).", "optB88-vdW single point on a slab in our DFT code, with a search for lower electronic states, 2 runs (108 to 146 atoms): 77 to 161 s each on 16 vCPUs (AMD EPYC).", "RPBE single point on a slab in our DFT code, with a search for lower electronic states, 2 runs (108 to 146 atoms): 122 to 208 s each on 16 vCPUs (AMD EPYC, Intel Xeon).", "a run of our DFT code that needed more memory (146 atoms): 340 s on 16 vCPUs (AMD EPYC).", "rev-vdW-DF2 single point on a slab in our DFT code, with a search for lower electronic states (146 atoms): 991 s on 32 vCPUs (Intel Xeon).", "rev-vdW-DF2 force constants of an adsorbate by finite differences in our DFT code, 7 runs (146 atoms): 1,072 to 3,748 s each on 16 vCPUs (AMD EPYC, Intel Xeon)."]}